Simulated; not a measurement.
{"series": "Single impacts of H at 5 eV on Si₀.₅Ge₀.₅(100), along the normal, aimed at a point 0.1 Å from the highest atom of the first element in the host's formula", "what_changes": "the surface's ending or coverage, and with it the atoms at the aim", "about": "These values are gathered from the members' own records, and the series may have further members that aren't given here. A pair of members is compared in the methods that have both. The methods disagree on it if two put it in opposite orders, each by more than any stated margin, and it's otherwise too close to tell if one is within that margin. Signs are counted likewise. A percentage is null where the mean size is within the margin. Agreement between methods doesn't show that they're right.", "quantities": [{"quantity": "the share of its energy that the projectile takes away, in %", "methods_and_checks": ["Each value is from one trajectory of a neutral atom into a slab at rest, by Born–Oppenheimer dynamics in VASP in the functional that is named. It hasn't been checked against measurements. The periodic cells are small, which can change what leaves and the damage. Such cells were tested against much larger ones with Ar, on a learned potential. Where either cell lost an atom off its top, both lost as many in about 70%. The counts of broken bonds differed by 28% of their mean. Bonds are judged by distance."], "members": [{"member": "Si₀.₅Ge₀.₅(100)-(2×1), with one Cl on each dimer atom", "note": "Nothing else leaves within 104 fs. No bond is left broken or new. Its own record lists a doubt."}, {"member": "bare Si₀.₅Ge₀.₅(100), with buckled dimers (p(2×2))", "note": "In r²SCAN: The H is reflected, and keeps 4.52 eV (90.4% of its energy). Nothing else leaves within 75 fs. No bond is left broken or new.", "r²SCAN": 90.4}]}, {"quantity": "the projectile's greatest depth beneath the top layer of Si and Ge atoms, in Å", "methods_and_checks": ["Each value is from one trajectory of a neutral atom into a slab at rest, by Born–Oppenheimer dynamics in VASP in the functional that is named. It hasn't been checked against measurements. That layer's height is the one above which the slab at rest has about one such atom per 30 Å²."], "members": [{"member": "Si₀.₅Ge₀.₅(100)-(2×1), with one Cl on each dimer atom", "note": "Its highest Si, which is bonded to 3 Ge and 1 Cl, lies 0.0 Å above that layer, and its highest atom of any kind 2.1 Å. Its own record lists a doubt.", "r²SCAN": -2.13}, {"member": "bare Si₀.₅Ge₀.₅(100), with buckled dimers (p(2×2))", "note": "Its highest Ge, which is bonded to 2 Ge and 1 Si, lies 0.9 Å above that layer, and its highest atom of any kind 0.9 Å."}]}, {"quantity": "the greatest kinetic energy of any of the slab's atoms, in eV", "methods_and_checks": ["Each value is from one trajectory of a neutral atom into a slab at rest, by Born–Oppenheimer dynamics in VASP in the functional that is named. It hasn't been checked against measurements."], "members": [{"member": "Si₀.₅Ge₀.₅(100)-(2×1), with one Cl on each dimer atom", "note": "Its own record lists a doubt.", "r²SCAN": 0.23}, {"member": "bare Si₀.₅Ge₀.₅(100), with buckled dimers (p(2×2))", "r²SCAN": 0.59}]}, {"quantity": "the potential energy at the step with the greatest force on the projectile, in eV", "methods_and_checks": ["Single points in VASP on structures from one r²SCAN trajectory for each member, counted from the slab at rest and the projectile far away. All the methods share those structures, and what an impact leaves is partly chance, so their agreement doesn't make a jump between members a trend. No such energy has been checked against a measurement."], "members": [{"member": "Si₀.₅Ge₀.₅(100)-(2×1), with one Cl on each dimer atom", "note": "Its own record lists a doubt.", "r²SCAN": 2.98, "r²SCAN+rVV10": 2.93, "PBEsol": 2.66, "RPBE": 3.02, "HSE06": 3.1}, {"member": "bare Si₀.₅Ge₀.₅(100), with buckled dimers (p(2×2))", "r²SCAN": 4.7, "r²SCAN+rVV10": 4.69, "PBEsol": 4.72, "RPBE": 4.93}], "agreement": {"margin": 0.2, "all methods": {"on_each_member's_sign": {"agree": 2, "disagree": 0}, "on_each_pair's_order": {"agree": 1, "disagree": 0}}, "r²SCAN+rVV10 against r²SCAN": {"on_each_member's_sign": {"agree": 2, "disagree": 0}, "on_each_pair's_order": {"agree": 1, "disagree": 0}, "mean_difference": -0.03, "mean_absolute_difference_as_percent_of_the_mean_size": 0.8, "mean_absolute_difference_in_changes_between_members_as_percent_of_their_mean_size": 2.3}, "PBEsol against r²SCAN": {"on_each_member's_sign": {"agree": 2, "disagree": 0}, "on_each_pair's_order": {"agree": 1, "disagree": 0}, "mean_difference": -0.15, "mean_absolute_difference_as_percent_of_the_mean_size": 4.4, "mean_absolute_difference_in_changes_between_members_as_percent_of_their_mean_size": 19.8}, "RPBE against r²SCAN": {"on_each_member's_sign": {"agree": 2, "disagree": 0}, "on_each_pair's_order": {"agree": 1, "disagree": 0}, "mean_difference": 0.135, "mean_absolute_difference_as_percent_of_the_mean_size": 3.5, "mean_absolute_difference_in_changes_between_members_as_percent_of_their_mean_size": 11.0}}}]}